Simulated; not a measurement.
{"step": "CH2C* + O* → CHC* + OH*", "face": "Rh(111)", "about": "Part of a network of reactions for the thermal atomic layer deposition of Rh on itself. The slab was cut from the crystal at rev-vdW-DF2's lattice (a = 3.811 Å), and is 6.6 Å thick, with its lowest 50% of atoms held. In rev-vdW-DF2's tests of this slab with Cl, CO and an adatom, a finer k-mesh than the energies' moved an energy of adsorption by up to 0.01 eV (0.6%), a wider cell (where the site was the same) by 0.04 eV (2.1%), and more held layers by 0.06 eV (3.0%), where the percentages are of those energies' mean size. The clean slab has no moment in rev-vdW-DF2, but r²SCAN+rVV10 has a magnetic state that is 3 meV an atom lower, which isn't used.", "method": "Plane-wave PAW DFT in our DFT code. rev-vdW-DF2 made the structures and vibrations, from starts that learned potentials proposed, and r²SCAN+rVV10, optB88-vdW and RPBE are single points on those structures. optB88-vdW is close kin to rev-vdW-DF2, so their agreement shows little, and RPBE has no dispersion, so it binds large fragments too weakly. A star marks what is adsorbed. Each fragment is alone in its cell on a clean face, where a film that grows is crowded and rough. Energies are electronic, with no zero-point energy unless they say so. The slab is Rh64, with its lowest 32 atoms held, in a cell of 1.01 nm² by 22.5 Å, with a dipole correction. Its k-mesh is 2×2 shifted for structures and 3×3 shifted for energies, which are extrapolated from a Gaussian smearing of 0.2 eV. Each energy had a search for lower electronic states. rev-vdW-DF2's also tested for a magnet, and the other methods have spin only where it found one. Wavenumbers are with the slab held still, so by the reduced mass the stretch of a bond to one of its atoms is too low, by up to about half where that atom is much the lighter. Reactants and products are each at their lowest found, and apart, from runs that aren't among those timed here. Atoms count as bonded within 1.22 times the sum of their covalent radii plus 0.1 Å, and hollows of different stacking aren't told apart.", "search": "The learned potential PET-MAD began 18 scans and 40 guesses with the bonds half made, and refined the lowest, which it also tried at 24 other places. DFT tried 3 of the lowest paths, and a lower one may exist. Moves between sites and conformers are taken to be faster than the step. One calculator jumped between all these structures, which is the likely cause of any warning on its trajectory's energy.", "known_errors": ["Against 15 barriers of small molecules on Ru, Rh, Ir and NiAl, derived from measurements (three are those of functionals that match molecular beams, one of them RPBE), the mean absolute error was 0.41 eV (46% of the mean size) in rev-vdW-DF2, 0.50 (55%) in r²SCAN+rVV10, 0.35 (39%) in optB88-vdW and 0.16 (18%) in RPBE. On average rev-vdW-DF2 put the 7 from the gas 0.56 eV (77%) too low, the 5 splittings on the surface 0.29 eV (31%) too low and the 3 recombinations 0.28 eV (22%) too high. In rev-vdW-DF2, 29 differences between them of over 0.2 eV (0.87 on average) were 58% off, and 86% had the right sign. So rev-vdW-DF2 missed our pass mark (0.2 eV and 25%, with differences under 50% off and 85% right in sign). RPBE met it. Trends between faces are barely tested. No measured case had a halogen, a precursor or a large ligand, or was on Mo or a silicide.", "A random 162 steps were searched again on PET-MAD alone, about three times as hard and from another seed. In rev-vdW-DF2 its top was over 0.1 eV lower (about 14% of a typical barrier) in 24, and that much higher in 11. Only 10 of the lower ones were converged saddles that lead to the products, and those were at most 0.5 eV lower.", "As a test of the program alone, VASP made r²SCAN+rVV10 single points on the same structures for 1099 steps of smaller fragments without spin. Its barriers differed from our DFT code's by a mean 0.004 eV (0.6% of their mean size), and by at most 0.03."], "outcome": "The top is a saddle that was converged on DFT's forces, with a negative curvature along its mode. DFT relaxations from its two sides gave the structures before and after it. Those could stop at 0.05 eV/Å, so either may be a shelf and no true minimum.", "top_above_the_reactants_eV": {"rev-vdW-DF2": 1.54, "r²SCAN+rVV10": 1.64, "optB88-vdW": 1.57, "RPBE": 1.59, "range": "0.10 eV, 6% of their mean size (0.10 eV without RPBE)"}, "reaction_energy_eV": {"rev-vdW-DF2": 0.62, "r²SCAN+rVV10": 0.53, "optB88-vdW": 0.72, "RPBE": 0.79, "range": "0.26 eV, 39% of their mean size (0.19 eV without RPBE)", "signs": "agree"}, "rates": {"about": "By transition-state theory, at kT/h over the highest in free energy of the top and the two sides, with no tunnelling, diffusion or count of equivalent paths. Where two fragments meet, a constant is per site, and is to be multiplied by both coverages. The adsorbate's atoms vibrate harmonically on a rigid slab, with imaginary modes and those under 50 cm⁻¹ raised to that, which understates the entropy of what is loosely bound.", "°C": [200, 300, 400], "forward": {"rev-vdW-DF2_zero_point_change_to_the_top_eV": -0.17, "rev-vdW-DF2_prefactor_over_the_top_at_300_°C_per_s": "1.0e+13", "log10_rate_constant_per_s": {"rev-vdW-DF2": [-1.7, 0.9, 2.8], "r²SCAN+rVV10": [-2.8, 0.1, 2.0], "optB88-vdW": [-2.0, 0.7, 2.6], "RPBE": [-2.2, 0.5, 2.5], "range": [1.1, 0.8, 0.8], "range_without_RPBE": [1.1, 0.8, 0.8]}}, "backward": {"rev-vdW-DF2_zero_point_change_to_the_top_eV": -0.11, "rev-vdW-DF2_prefactor_over_the_top_at_300_°C_per_s": "3.4e+12", "log10_rate_constant_per_s": {"rev-vdW-DF2": [3.9, 5.4, 6.5], "r²SCAN+rVV10": [1.9, 3.7, 5.0], "optB88-vdW": [4.6, 6.0, 7.0], "RPBE": [5.2, 6.5, 7.4], "range": [3.3, 2.8, 2.4], "range_without_RPBE": [2.7, 2.3, 2.0]}}}, "in_rev-vdW-DF2": {"apart": {"CH2C*": "C to 3 Rh; C to 1 Rh", "O*": "O to 3 Rh", "CHC*": "C to 3 Rh (×2)", "OH*": "O to 3 Rh"}, "along_the_path": {"before": {"eV_against_the_top_on_the_structures_mesh": -1.42, "parting_C2–H3_Å": 1.1, "forming_H3–O5_Å": 2.93, "bonded": "C to 3 Rh; C to 1 Rh; O to 3 Rh"}, "top": {"eV_against_the_top_on_the_structures_mesh": 0.0, "parting_C2–H3_Å": 1.42, "forming_H3–O5_Å": 1.21, "bonded": "C to 3 Rh; C to 1 Rh; O to 2 Rh"}, "after": {"eV_against_the_top_on_the_structures_mesh": -0.78, "parting_C2–H3_Å": 3.03, "forming_H3–O5_Å": 0.98, "bonded": "C to 3 Rh; C to 2 Rh; O to 2 Rh"}}, "at_the_top": {"bonds_to_the_slab_Å": {"C1–Rh(s)": [1.98, 2.05, 2.09], "C2–Rh(s)": [2.17], "O5–Rh(s)": [2.02, 2.04]}, "own_bonds_Å": {"C1–C2": 1.36, "C2–H4": 1.09, "H3–O5": 1.21}, "bader_charge_e": -0.91, "bader_charges_e": {"C1": -0.34, "C2": -0.25, "H3": 0.43, "H4": 0.1, "O5": -0.84}, "work_function_eV": {"clean": 5.43, "with_it": 5.37}, "d_band_centre_of_the_bonded_atoms_when_clean_eV": -1.77, "largest_move_of_a_slab_atom_Å": 0.12, "wavenumbers_cm-1": "1452i 191 260 293 354 372 470 485 533 684 875 1114 1274 1373 3055", "structure_Å": "C1 0.00 0.00 1.34; C2 -0.99 0.51 2.12; H3 -1.17 1.92 2.05; H4 -1.58 -0.02 2.87; O5 -1.32 3.03 1.61; Rh(s) 1.37 0.71 0.10; Rh(s) -1.46 0.65 0.00; Rh(s) 0.00 -1.64 0.11; Rh(s) -0.03 3.11 0.06; Rh(s) -2.70 3.06 0.11"}}, "run_times": ["a search for a fragment's poses with the learned potential PET-MAD (68 atoms): 117 s on 16 vCPUs (AMD EPYC).", "a search for a step's saddles with the learned potential PET-MAD (69 atoms): 1,122 s on 16 vCPUs (Intel Xeon).", "rev-vdW-DF2 search for a saddle and its ends in our DFT code, with the learned potential PET-MAD choosing the steps (69 atoms): 533 s on 16 vCPUs (AMD EPYC).", "rev-vdW-DF2 relaxation of a slab in our DFT code (64 atoms): 27 s on 16 vCPUs (AMD EPYC).", "rev-vdW-DF2 single point on a slab in our DFT code, with a search for lower electronic states, 3 runs (64 to 69 atoms): 21 to 277 s each on 16 vCPUs (AMD EPYC).", "r²SCAN+rVV10 single point on a slab in our DFT code, with a search for lower electronic states, 2 runs (64 to 69 atoms): 103 to 152 s each on 16 vCPUs (AMD EPYC).", "optB88-vdW single point on a slab in our DFT code, with a search for lower electronic states, 2 runs (64 to 69 atoms): 43 to 52 s each on 16 vCPUs (AMD EPYC).", "RPBE single point on a slab in our DFT code, with a search for lower electronic states, 2 runs (64 to 69 atoms): 26 to 35 s each on 16 vCPUs (AMD EPYC).", "rev-vdW-DF2 force constants of an adsorbate by finite differences in our DFT code (69 atoms): 325 s on 16 vCPUs (AMD EPYC)."]}